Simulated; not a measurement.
{"formula": "Rb2AgNbS4", "space_group": "Fddd", "property": "Seebeck coefficient against doping and temperature", "of": {"carriers": "holes"}, "method": {"name": "Boltzmann equation at a constant relaxation time, on HSE06's bands with spin–orbit coupling, as our own script fitted them to its levels and r²SCAN's", "program": "The DFT code and BoltzTraP2 26.3.1", "known_error": "In our only tests with gaps over 1 eV in r²SCAN, on three oxides and TiCoSb, whose gaps reach 2.2 eV, it fell short of all 14 measured coefficients, typically by a third. Our checks add no k-points between the lines that a note describes, so a value can occasionally be off by several times what they show, above all where many bands cross near an edge, as in a supercell."}, "notes": ["Each mass is that of one parabolic band with as many holes and the same conductivity or Seebeck coefficient.", "While one sign of carrier conducts, the coefficient depends on how the relaxation time changes with energy, and not on its length. The second set of values has scattering in proportion to the density of states, which in doped crystals missed measurements by more, nearly always falling short, and sometimes had the wrong sign.", "Doping only moves the Fermi level in the static crystal's bands, which is crude at 10²¹ per cm³. Phonon drag and polarons are left out, and whether the crystal can be so doped or so heated isn't calculated.", "The remaining notes are on the crystal's structure and ground state.", "r²SCAN+rVV10 puts Cu's and Ag's filled d levels too high, so such a compound's gap is typically 0.6 to 1.1 eV too narrow, and can close."], "caution": "Some of these results are doubtful; see the notes after them.", "values": {"net_doping_per_cm3": [1e+18, 1e+19, 1e+20, 1e+21], "seebeck_coefficient_microvolt_per_K": {"300 K": [634, 436, 244, 90], "600 K": [727, 529, 333, 151], "900 K": [775, 577, 379, 188]}, "seebeck_coefficient_with_scattering_by_density_of_states_microvolt_per_K": {"300 K": [575, 377, 187, 57], "600 K": [674, 476, 281, 114], "900 K": [731, 532, 336, 153]}, "seebeck_coefficient_by_axis_microvolt_per_K": {"a": {"300 K": [648, 450, 258, 104], "600 K": [743, 545, 348, 162], "900 K": [787, 589, 391, 198]}, "b": {"300 K": [610, 412, 216, 36], "600 K": [681, 483, 286, 103], "900 K": [727, 528, 331, 141]}, "c": {"300 K": [598, 400, 205, 40], "600 K": [672, 474, 276, 92], "900 K": [717, 519, 321, 132]}}, "conductivity_over_relaxation_time_1e18_per_ohm_m_s": {"300 K": [0.017, 0.17, 1.7, 13], "600 K": [0.014, 0.14, 1.4, 12], "900 K": [0.012, 0.12, 1.2, 11]}, "conductivity_over_relaxation_time_by_axis_1e18_per_ohm_m_s": {"a": {"300 K": [0.034, 0.34, 3.4, 31], "600 K": [0.031, 0.31, 3.1, 30], "900 K": [0.029, 0.29, 2.9, 28]}, "b": {"300 K": [0.012, 0.12, 1.2, 6.1], "600 K": [0.0074, 0.074, 0.71, 4.9], "900 K": [0.0051, 0.051, 0.49, 3.9]}, "c": {"300 K": [0.0049, 0.049, 0.45, 2.2], "600 K": [0.0027, 0.027, 0.26, 1.7], "900 K": [0.0018, 0.018, 0.17, 1.3]}}, "fermi_level_below_the_valence_band_top_eV": {"300 K": [-0.13, -0.07, 0.0, 0.1], "600 K": [-0.31, -0.19, -0.07, 0.08], "900 K": [-0.52, -0.35, -0.16, 0.04]}, "conductivity_mass_in_electron_masses": {"300 K": [1.6, 1.7, 1.7, 2.1], "600 K": [2.0, 2.0, 2.1, 2.3], "900 K": [2.4, 2.4, 2.4, 2.6]}, "seebeck_mass_in_electron_masses": {"300 K": [3.0, 3.0, 3.0, 3.2], "600 K": [3.1, 3.1, 3.1, 3.1], "900 K": [3.0, 3.0, 3.0, 2.9]}, "highest_power_factor_over_relaxation_time_1e10_W_per_m_K2_s": {"300 K": 12, "600 K": 28, "900 K": 39}, "doping_at_that_power_factor_per_cm3": {"300 K": 4e+20, "600 K": 9e+20, "900 K": 1e+21}, "seebeck_coefficient_at_that_power_factor_microvolt_per_K": {"300 K": 147, "600 K": 159, "900 K": 188}, "gap_of_these_bands_eV": 3.13}, "structure": {"origin_choice": 2, "cell": {"a": 5.906, "b": 13.459, "c": 23.266}, "sites": [["Rb", "16g", 0.125, 0.125, 0.4443], ["Ag", "8a", 0.125, 0.125, 0.125], ["Nb", "8b", 0.125, 0.125, 0.625], ["S", "32h", 0.0917, 0.2737, 0.9322]], "relaxed_in": "r²SCAN+rVV10", "starting_structure": "a measured one from the Crystallography Open Database"}, "ground_state": {"method": "r²SCAN+rVV10", "program": "dft", "energy_above_hull_meV_per_atom": 0, "magnetic_order": "none"}, "notes_on_the_results": {"notes": ["The bands are r²SCAN's, corrected by a fit to HSE06's own levels at 36 k-points. Near the edges the fit misses a point that is left out of it by about 6 meV, on average.", "The bands have a gap of 3.13 eV, against a gap of 2.48 eV in r²SCAN with spin–orbit coupling.", "Within 0.3 eV of their top, the valence bands have maxima at a point near k = (0.49, 0.01, 0.01) (2 valleys), at a point near k = (0.53, 0, 1) (2 valleys, 0.07 eV lower), at the zone-boundary point k = (0.5, 0.5, 0.5) (2 valleys, 0.17 eV lower) and at the zone-boundary point k = (0.5, 0.5, 0.5) (2 valleys, 0.27 eV lower). Here k is in the reciprocal axes of the conventional cell. Valleys with a barrier of under 15 meV between them count as one. Where two bands cross, the interpolation can make the crossing look like a valley.", "The sums count the calculated bands' states within 1.2 eV of the band edges, with BoltzTraP2's limit on the Fermi function's argument (fd._FD_XMAX) set to 60. For the second set, our script finds the mean squared velocity at each energy in bins of 0.005 meV, on up to eight randomly shifted k-meshes.", "BoltzTraP2 interpolated the bands from 536 k-points that symmetry leaves distinct, and misses further points near the edges by about 1 meV. The crystal's lattice planes lie up to 11.6 Å apart, so each k-point near a band edge was put on a line of 16 across the zone, at right angles to those planes. As a check, the sums were repeated with lines of half as many, and with a Fourier series that is smoother from one line to the next, each time with other random shifts. That changes the given tables of Seebeck coefficients and conductivities by 4% or less, with a coefficient's size taken as at least 86 μV/K and at most 500.", "The values without an axis are for grains of all orientations side by side. It can conduct under 5% as well along c as it does at best, so the coefficient there is of little use.", "The highest power factor is sought among the dopings of 10¹⁷ to 10²¹ per cm³ that give the coefficient the carriers' own sign, and leave the Fermi level within 0.5 eV of the gap. At 900 K it is still rising at one of those limits."]}, "run_times": {"this_property": ["r²SCAN single point, 2 runs (16 atoms): 11 s (20 k-points) and 24 s (120 k-points) on 4 vCPUs (AMD EPYC).", "r²SCAN single point with band energies (16 atoms, 20 k-points, bands at 64 k-points): 11 s on 16 vCPUs (AMD EPYC).", "r²SCAN single point with band energies (16 atoms, 20 k-points, bands at 20 k-points): 22 s on 4 vCPUs (AMD EPYC).", "r²SCAN+SOC single point with band energies, 6 runs (16 atoms, 20 k-points): from 14 s (bands at 4 k-points) to 55 s (bands at 55 k-points) on 16 vCPUs (AMD EPYC), summing to 3.0 min.", "Gaussian-process model of a hybrid's correction to the bands, 3 runs: 1 to 2 s each on 4 vCPUs (AMD EPYC), summing to 5 s.", "HSE06+SOC single point with band energies, 3 runs (16 atoms, 12 k-points, light settings): from 85 s to 96 s (both of those: bands at 9 k-points) on 32 vCPUs (AMD EPYC), summing to 4.5 min.", "r²SCAN+SOC single point with band energies, 5 runs (16 atoms, 20 k-points): from 2.1 min to 3.0 min (both of those: bands at 85 k-points) on 16 vCPUs (Intel Xeon), summing to 13 min.", "BoltzTraP2, band interpolation and Boltzmann transport, 3 runs (16 atoms, 17 bands): from 22 s to 28 s (both of those: 536 irreducible k-points) on 4 vCPUs (AMD EPYC), summing to 73 s.", "BoltzTraP2, band interpolation and search for valleys (16 atoms, 17 bands, 118 irreducible k-points): 5 s on 4 vCPUs (AMD EPYC).", "Together these used 6.8 vCPU-hours."]}}